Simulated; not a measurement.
{"formula": "Mo4Ni2C", "space_group": "Fd-3m", "property": "Bader charges", "method": {"name": "r²SCAN, with Bader's analysis of the density", "program": "our DFT code", "known_error": "In our tests on over 100 crystals, our DFT code's and VASP's mean charges of an element differed by 0.01 e in the median, and by about 0.3 e at most, in perchlorates, where our DFT code's match a calculation with all the electrons."}, "notes": ["Sites are numbered by element in the order of the structure's list, and are given only where an element's atoms differ by 0.05 e or more.", "A Bader charge is not an oxidation state: in a salt it's usually smaller, and in an alloy it also counts how the atoms share the space.", "Our own script averages the atoms' charges, and gives any maximum of the density on a bond between two like atoms of a non-metal or metalloid to those atoms.", "Electrons between the atoms, as in an electride, count as an atom's unless the density has a maximum there."], "values": {"mean_charges_e": {"Mo": 0.67, "Ni": -0.54, "C": -1.62}, "charges_of_unlike_sites_e": {"Mo1": 0.44, "Mo2": 0.75}, "mean_basin_volumes_Å3": {"Mo": 13.9, "Ni": 11.9, "C": 9.4}}, "structure": {"origin_choice": 2, "cell": {"a": 11.235}, "sites": [["Mo", "16c", 0, 0, 0], ["Mo", "48f", 0.4353, 0.125, 0.125], ["Ni", "32e", 0.2073, 0.2073, 0.2073], ["C", "16d", 0.5, 0.5, 0.5]], "relaxed_in": "r²SCAN", "starting_structure": "a calculated one from the Materials Project"}, "ground_state": {"method": "r²SCAN", "program": "our DFT code", "energy_above_hull_meV_per_atom": 0, "magnetic_order": "none"}, "run_times": {"this_property": ["Our DFT code, r²SCAN single point with Bader charges (28 atoms, 7×7×7 k-mesh): 38 s on 16 vCPUs (AMD EPYC)."]}}